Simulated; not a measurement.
{"formula": "Na2Ca2OsO6", "space_group": "C2/m", "property": "effective masses", "method": {"name": "r²SCAN without spin–orbit coupling or phonons, as the bare bands' conductivity masses, averaged over each edge's carriers at 300 K", "program": "The DFT code and BoltzTraP2 26.3.1"}, "notes": ["A carrier's mass is the harmonic mean over directions.", "The distance to the next band is the least at one k-point, among the states within 0.1 eV of the edge.", "Spin–orbit coupling on its heavy atoms can change the masses markedly.", "The moments are held in their order, which a real crystal may have lost at 300 K. Another order, even of nearly the same energy, can halve or double a heavy mass.", "Values are capped at 50 mₑ. A heavier mass is only rough, and the interpolation's noise can make it far too light.", "The remaining notes are on the crystal's structure and ground state.", "The magnetic orders were compared without spin–orbit coupling, which is strong on Os, and can change which is lowest.", "r²SCAN can choose the wrong magnetic order, or give one to a crystal that really has none."], "caution": "Some of these results are doubtful; see the notes after them.", "structure": {"cell": {"a": 5.793, "b": 9.636, "c": 5.805, "beta": 107.91}, "sites": [["Na", "4g", 0, 0.1546, 0], ["Ca", "4h", 0, 0.3384, 0.5], ["Os", "2c", 0, 0, 0.5], ["O", "4i", 0.2193, 0, 0.2978], ["O", "8j", 0.1959, 0.144, 0.6959]], "relaxed_in": "r²SCAN", "starting_structure": "a calculated one from the Alexandria database"}, "values": {"electron_mass_mₑ": 41, "electron_masses_by_direction_mₑ": {"along b": 30, "at 5° from the normal to the bc plane": 34, "at 5° from c": "over 50"}, "electron_density_of_states_mass_mₑ": 20, "effective_density_of_conduction_states_at_300_K_per_cm3": 2.2e+21, "distance_to_the_next_conduction_band_of_its_spin_eV": 0.5, "hole_mass_mₑ": 7.3, "hole_masses_by_direction_mₑ": {"along a": 3.0, "along b": 16, "normal to the ab plane": "over 50"}, "hole_density_of_states_mass_mₑ": 7.8, "effective_density_of_valence_states_at_300_K_per_cm3": 5.4e+20, "distance_to_the_next_valence_band_of_its_spin_eV": 0.05}, "ground_state": {"method": "r²SCAN", "program": "dft", "energy_above_hull_meV_per_atom": 60, "magnetic_order": "antiferromagnetic"}, "notes_on_the_results": {"notes": ["Electrons: 30.0 mₑ along b, 33.9 at 5° from the normal to the bc plane and 94 at 5° from c, with a harmonic mean of 40.8. Their density-of-states mass, with all bands and valleys, is 20.0 mₑ. At the edge's own wavevector, the next band of its spin lies 0.62 eV higher. Among the states within 0.1 eV of the edge, that vertical distance falls to about 0.50 eV.", "Holes: 3.00 mₑ along a, 16.3 along b and 71 normal to the ab plane, with a harmonic mean of 7.33. Their density-of-states mass, with all bands and valleys, is 7.78 mₑ. At the edge's own wavevector, the next band of its spin lies 0.28 eV lower. Among the states within 0.1 eV of the edge, that vertical distance falls to about 0.05 eV.", "The gap of these bands, 0.38 eV, is well under HSE06's, 1.59, but HSE06 can overstate the gaps of such compounds, so either may be the nearer.", "The real crystal may be a metal, without these band edges.", "The magnetic cell is twice as large as the crystal's primitive cell. That folds the bands, so the next band can be the same one, brought from another wavevector.", "The remaining notes are on the crystal's structure and ground state.", "Without a U, the gap in r²SCAN of a compound with moments on an open d shell can be several times too narrow."], "on_the_method": {"known_error": "We have no test on magnets or on bands as narrow as its electrons' and holes', whose masses depend strongly on the functional, and whose real carriers often hop as small polarons."}}, "run_times": {"this_property": ["r²SCAN single point with band energies, 6 runs (22 atoms, 147 k-points, spin-polarised): from 34 s (bands at 1 k-point) to 1.9 min (bands at 320 k-points) on 16 vCPUs (Intel Xeon), summing to 6.5 min.", "BoltzTraP2, band interpolation and Boltzmann transport (22 atoms, 6 bands, 396 irreducible k-points): 7 s on 4 vCPUs (AMD EPYC).", "Together these used 1.7 vCPU-hours."]}}